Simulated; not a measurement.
{"formula": "Na3LiZnRuO6", "space_group": "C2", "property": "refractive index and optical absorption", "method": {"name": "r²SCAN by independent particles, moved to HSE06's gap, without excitons, local fields, phonons or spin–orbit coupling", "program": "dft", "known_error": "We have no test on magnets, and in our tests on 54 other crystals with direct gaps over 1.2 eV, it missed the refractive index measured below the gap by 3% on average."}, "notes": ["The onsets share the error of HSE06's gap. In our one test on a magnet of a 4d or 5d metal HSE06's gap was about 2 eV wider than the measured one, and in 44 magnetic insulators of 3d metals it missed by 0.7 eV on average.", "The remaining notes are on the crystal's structure and ground state.", "r²SCAN can choose the wrong magnetic order, or give one to a crystal that really has none."], "caution": "Some of these results are doubtful; see the notes after them.", "structure": {"cell": {"a": 5.275, "b": 9.106, "c": 5.548, "beta": 108.88}, "sites": [["Na", "2a", 0, 0, 0], ["Na", "2a", 0, 0.319, 0], ["Na", "2a", 0, 0.6682, 0], ["Li", "2b", 0, 0.1642, 0.5], ["Zn", "2b", 0, 0.8247, 0.5], ["Ru", "2b", 0, 0.4931, 0.5], ["O", "4c", 0.2164, 0.6525, 0.7064], ["O", "4c", 0.2262, 0.3438, 0.7102], ["O", "4c", 0.238, 0.4908, 0.3009]], "relaxed_in": "r²SCAN", "starting_structure": "a calculated one from the Open Quantum Materials Database"}, "values": {"refractive_index_at_long_wavelengths": 4.17, "electronic_permittivity": 17.4, "refractive_index_at_589_nm": 1.95, "refractive_index_at_589_nm_by_polarisation": {"along a": 1.49, "along b": 2.13, "perpendicular to the ab plane": 2.2}, "birefringence_at_long_wavelengths": 3.466, "birefringence_at_589_nm": 0.716, "abbe_number": null, "onset_of_direct_absorption_at_1_per_μm_eV": 0.63, "onset_above_band_gap_eV": 0.12, "onset_of_direct_absorption_at_10_per_μm_eV": 0.63, "direct_absorption_at_589_nm_per_μm": 26, "efficiency_of_an_ideal_solar_cell_0.5_μm_thick_by_direct_absorption_percent": 14.0}, "ground_state": {"method": "r²SCAN", "program": "dft", "energy_above_hull_meV_per_atom": 21, "magnetic_order": "antiferromagnetic"}, "notes_on_the_results": {"notes": ["Every transition is moved up by 0.45 eV, which makes the least direct gap 0.63 eV, as in HSE06. The band gap in HSE06 is 0.51 eV, and without phonons nothing is absorbed between the two.", "The transition across r²SCAN's least direct gap is weak: its Kane energy 2|p|²/m is 0.07 eV, as a mean over polarisations. No transition at that point up to 3.0 eV higher has a mean Kane energy of 1 eV. But absorption is strong just above that gap, so the transition across the least direct gap doesn't describe the edge.", "Up to 8 eV, the mean ε₂, smoothed by 0.1 eV, has 6 peaks, of which the lowest in energy and the most prominent are 38 at 0.7 eV, 5.7 at 1.8 eV, 5.3 at 3.1 eV and 6.4 at 6.6 eV.", "Light of 589 nm lies above the direct gap, so the index there is the real part of a complex one, which we haven't tested and which can change fast with the wavelength. The mean index doesn't rise from 656 nm to 486, where it is 2.32 and 2.09, so it has no Abbe number.", "Sunlight (AM1.5G) offers 66.5 mA/cm² above the band gap of 0.51 eV, of which a film 500 nm thick on a mirror, with no reflection at its front, absorbs 61.2 by direct transitions. With only the radiative loss of a perfect absorber with that gap, a film's efficiency would be 14.0%. That is as uncertain as the absorption near the edge.", "The shift exceeds the gap that it corrects, so the strength of the absorption near the edge is uncertain. Where that absorption is strong, the index is uncertain too, even at long wavelengths. In a magnet one shift for all transitions is crude, and those within an ion's own shell, which colour many such crystals, are missing.", "HSE06 can hold up moments and open a false gap in a compound of a 4d or 5d metal that is really a metal, as many ruthenates and molybdates are.", "The remaining notes are on the crystal's structure and ground state.", "Without a U, the gap in r²SCAN of a compound with moments on an open d shell can be several times too narrow.", "The ground state leaves out spin–orbit coupling, which is strong on Ru, and can change or remove the moments, and with them the order and any gap."]}, "run_times": {"this_property": ["HSE06 single point with band energies, 3 runs (24 atoms, 36 k-points, spin-polarised): from 2.0 min to 2.4 min (both of those: bands at 9 k-points) on 16 vCPUs (Intel Xeon), summing to 6.7 min.", "PBEsol+U single point, 6 runs (24 atoms, 12 k-points, spin-polarised): 10 to 18 s each on 4 vCPUs (Intel Xeon), summing to 90 s.", "PBEsol+U search for the lowest filling of the orbitals (24 atoms, 12 k-points, spin-polarised, light settings): 32 s on 4 vCPUs (Intel Xeon).", "r²SCAN single point with independent-particle optics (24 atoms, 384 k-points, 192-point k-mesh for the optics, 165 bands, k·p interpolation between the k-points, spin-polarised): 2.8 min on 16 vCPUs (Intel Xeon).", "r²SCAN single point with independent-particle optics (24 atoms, 384 k-points, 1 k-point for the optics, 38 empty bands, spin-polarised): 2.3 min on 16 vCPUs (Intel Xeon).", "Together these used 3.3 vCPU-hours."]}}